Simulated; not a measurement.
{"formula": "AgInSe2", "space_group": "I-42d", "property": "Seebeck coefficient against doping and temperature", "of": {"carriers": "electrons"}, "method": {"name": "Boltzmann equation at a constant relaxation time, on HSE06's bands with spin–orbit coupling, as our own script fitted them to its levels and r²SCAN's", "program": "The DFT code and BoltzTraP2 26.3.1", "known_error": "In our tests on 16 doped crystals with gaps under 1 eV in r²SCAN, it missed 66 measured coefficients by 20 μV/K in the median, and nine in ten by under 70."}, "notes": ["BoltzTraP2 interpolated the bands from 123 k-points that symmetry leaves distinct, and misses further points near the edges by about 1 meV.", "Each mass is that of one parabolic band with as many electrons and the same conductivity or Seebeck coefficient.", "The values without an axis are for grains of all orientations side by side.", "While one sign of carrier conducts, the coefficient depends on how the relaxation time changes with energy, and not on its length. The second set of values has scattering in proportion to the density of states, which in doped crystals missed measurements by more, nearly always falling short, and sometimes had the wrong sign.", "The highest power factor is sought among the dopings of 10¹⁷ to 10²¹ per cm³ that give the coefficient the carriers' own sign, and leave the Fermi level within 0.5 eV of the gap.", "Doping only moves the Fermi level in the static crystal's bands, which is crude at 10²¹ per cm³. Phonon drag and polarons are left out, and whether the crystal can be so doped or so heated isn't calculated.", "The remaining notes are on the crystal's structure and ground state.", "r²SCAN+rVV10 puts Cu's and Ag's filled d levels too high, so such a compound's gap is typically 0.6 to 1.1 eV too narrow, and can close."], "caution": "Some of these results are doubtful; see the notes after them.", "structure": {"cell": {"a": 6.124, "c": 11.774}, "sites": [["Ag", "4a", 0, 0, 0], ["In", "4b", 0, 0, 0.5], ["Se", "8d", 0.2556, 0.25, 0.125]], "relaxed_in": "r²SCAN+rVV10", "starting_structure": "a measured one from the Crystallography Open Database"}, "values": {"net_doping_per_cm3": [1e+18, 1e+19, 1e+20, 1e+21], "seebeck_coefficient_microvolt_per_K": {"300 K": [-203, -68, null, null], "600 K": [-295, -127, null, null], "900 K": [-352, -174, -62, null]}, "seebeck_coefficient_with_scattering_by_density_of_states_microvolt_per_K": {"300 K": [-151, -34, null, null], "600 K": [-233, -73, null, null], "900 K": [-285, -109, -10, null]}, "seebeck_coefficient_by_axis_microvolt_per_K": {"a": {"300 K": [-203, -69, null, null], "600 K": [-295, -127, null, null], "900 K": [-352, -174, -62, null]}, "c": {"300 K": [-203, -68, null, null], "600 K": [-294, -126, null, null], "900 K": [-351, -172, -61, null]}}, "conductivity_over_relaxation_time_1e18_per_ohm_m_s": {"300 K": [0.26, 2.2, null, null], "600 K": [0.23, 2.1, null, null], "900 K": [0.21, 1.9, 13, null]}, "conductivity_over_relaxation_time_by_axis_1e18_per_ohm_m_s": {"a": {"300 K": [0.25, 2.2, null, null], "600 K": [0.23, 2.0, null, null], "900 K": [0.21, 1.9, 13, null]}, "c": {"300 K": [0.27, 2.3, null, null], "600 K": [0.24, 2.1, null, null], "900 K": [0.22, 2.0, 13, null]}}, "undoped_seebeck_coefficient_microvolt_per_K": {"600 K": -557, "900 K": -378}, "undoped_seebeck_coefficient_with_scattering_by_density_of_states_microvolt_per_K": {"600 K": -756, "900 K": -499}, "undoped_seebeck_coefficient_by_axis_microvolt_per_K": {"a": {"600 K": -572, "900 K": -383}, "c": {"600 K": -530, "900 K": -370}}, "undoped_conductivity_over_relaxation_time_1e18_per_ohm_m_s": {"600 K": 0.0005, "900 K": 0.018}, "undoped_conductivity_over_relaxation_time_by_axis_1e18_per_ohm_m_s": {"a": {"600 K": 0.00049, "900 K": 0.018}, "c": {"600 K": 0.00053, "900 K": 0.019}}, "undoped_carriers_of_each_sign_per_cm3": {"600 K": 1800000000000000.0, "900 K": 7.5e+16}, "fermi_level_above_the_conduction_band_bottom_eV": {"300 K": [0.02, 0.15, null, null], "600 K": [-0.04, 0.13, null, null], "900 K": [-0.12, 0.1, 0.5, null]}, "conductivity_mass_in_electron_masses": {"300 K": [0.11, 0.13, null, null], "600 K": [0.12, 0.14, null, null], "900 K": [0.13, 0.15, 0.22, null]}, "seebeck_mass_in_electron_masses": {"300 K": [0.099, 0.11, null, null], "600 K": [0.11, 0.11, null, null], "900 K": [0.11, 0.12, 0.15, null]}, "highest_power_factor_over_relaxation_time_1e10_W_per_m_K2_s": {"300 K": 1.2, "600 K": 3.3, "900 K": 6.0}, "doping_at_that_power_factor_per_cm3": {"300 K": 3e+18, "600 K": 9e+18, "900 K": 2e+19}, "seebeck_coefficient_at_that_power_factor_microvolt_per_K": {"300 K": -134, "600 K": -134, "900 K": -134}, "gap_of_these_bands_eV": 0.9}, "ground_state": {"method": "r²SCAN+rVV10", "program": "dft", "energy_above_hull_meV_per_atom": 0, "magnetic_order": "none"}, "notes_on_the_results": {"notes": ["The bands are r²SCAN's, corrected by a fit to HSE06's own levels at 35 k-points. Near the edges the fit misses a point that is left out of it by about 6 meV, on average.", "The bands have a gap of 0.90 eV, against a gap of 0.37 eV in r²SCAN with spin–orbit coupling. HSE06 was made self-consistent on a thin k-mesh, which can widen a narrow gap by about 0.05 eV.", "Within 0.3 eV of their bottom, the conduction bands have minima at Γ (one valley).", "The undoped values hang on the gap, and the coefficient above all on the assumption that electrons and holes have the same relaxation time. At 600 and 900 K they hold only for a perfect crystal, since a real one's defects can outnumber so few carriers. At 300 K the gap is too wide for the sums to give them.", "A null Seebeck coefficient at one doping is where the Fermi level would lie over 0.5 eV beyond the gap, which wasn't calculated."]}, "run_times": {"this_property": ["r²SCAN single point, 2 runs (8 atoms): 12 s (75 k-points) and 18 s (200 k-points) on 4 vCPUs (AMD EPYC).", "r²SCAN single point with band energies, 2 runs (8 atoms, 5×5×5 k-mesh): 8 s (bands at 3 k-points) and 47 s (bands at 70 k-points) on 4 vCPUs (AMD EPYC).", "r²SCAN+SOC single point with band energies, 7 runs (8 atoms, 5×5×5 k-mesh): from 19 s (bands at 5 k-points) to 69 s (bands at 67 k-points) on 16 vCPUs (AMD EPYC), summing to 4.0 min.", "Gaussian-process model of a hybrid's correction to the bands, 3 runs: 1 to 2 s each on 4 vCPUs (AMD EPYC), summing to 5 s.", "HSE06+SOC single point with band energies, 2 runs (8 atoms, 16 k-points, light settings): 4.5 min (bands at 12 k-points) and 6.9 min (bands at 18 k-points) on 16 vCPUs (AMD EPYC).", "BoltzTraP2, band interpolation and Boltzmann transport (8 atoms, 10 bands, 123 irreducible k-points): 10 s on 4 vCPUs (AMD EPYC).", "BoltzTraP2, band interpolation and search for valleys (8 atoms, 10 bands, 123 irreducible k-points): 10 s on 4 vCPUs (AMD EPYC).", "Together these used 4.2 vCPU-hours."]}}